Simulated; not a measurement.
{"material": "amorphous SiO₂/largely crystalline HfO₂ with an oxide layer of 75% V and 25% Mg", "family": "dipole layers between amorphous silica and largely crystalline hafnia", "design": {"dopant": "Mg", "codopant": "V", "share": 75}, "added_cations_1e14_per_cm2": {"Mg": 1.81, "V": 5.44}, "method": "Learned potentials made this structure. NEP89 quenched the two films, and PET-MAD relaxed them, and then, with every mass set to 25 u, melted the middle of the stack at 5000 K, held it at 3200 K for 4.5 ps, cooled it to 1400 K in 9 ps and then to 100 K, and relaxed it. r²SCAN at 500 eV (PAW, Γ point, dipole correction) then relaxed it for up to 12 steps, towards 0.12 eV/Å. Atoms tagged 0 stayed where the potentials put them, and those tagged 2 moved as one body. The undoped stacks' and crystalline oxides' values were calculated beforehand in the DFT code, with the same PAW files. A threshold shift is the vacuum step of a blank, which is the same stack with a layer of HfO₂, less this stack's.", "check_against_measurements": "This method missed its check: for six elements, differences between mean shifts were 0.32 V off, where 0.25 was allowed and predicting no change gives 0.44. That supports a large change's direction, and not its size. The other quantities are unchecked. No measured shift was compared for V.", "limits": "There is no silicon channel, gate metal or fixed charge, and the layer was put at the interface by hand. The potentials have no explicit long-range electrostatics. PET-MAD's energies favour large dipoles more than r²SCAN's do, so it probably exaggerates differences between layers. The slab's free faces can set its gap. The melt's height is fixed by an assumed volume for each oxide, which the added thickness mostly repeats.", "note": "This is one small glass. Its step scatters from glass to glass by 0.6 to 1.2 V, depending on the layer, so only the mean of many is a prediction. A state's shares are as the DFT code divides it among the atoms, and another division would give other shares.", "zero_of_the_shifts": "The blank only adds HfO₂ to HfO₂, which should shift nothing, yet its vacuum step lies 0.26 ± 0.05 V from that of the stack with no layer, for an unknown cause. So the zero of these shifts is unsure by about that much, and those from the blank were mostly more negative than the measured ones. This layer's mean shift is negative from the blank and positive from the stack with no layer, so the calculation doesn't show which way it moves a threshold.", "threshold_shift_of_all_cells_V": {"mean": -0.154, "standard_error": 0.07, "cells": 122, "mean_from_the_stack_with_no_layer": 0.121}, "r2SCAN": {"vacuum_step_hafnia_less_silica_eV": -2.087, "slab_gap_eV": 2.062, "highest_filled_state_shares": {"O": 0.94, "Si": 0.04, "Hf": 0.0, "V": 0.0, "Mg": 0.01}, "lowest_empty_state_shares": {"O": 0.25, "Si": 0.0, "Hf": 0.03, "V": 0.72, "Mg": 0.0}, "threshold_shift_V": 0.698, "largest_force_left_eV_per_angstrom": 0.101, "dopants": {"Mg": {"effective_coordination_number": 4.05, "oxygen_bond_angstrom": 1.987, "share_of_its_oxygens_on_Si": 0.11, "share_of_its_oxygens_on_Hf": 0.89}, "V": {"effective_coordination_number": 3.96, "oxygen_bond_angstrom": 1.729, "share_of_its_oxygens_on_Si": 0.04, "share_of_its_oxygens_on_Hf": 0.74}}, "Si_O_Si_bridges": 47, "oxygens_on_one_Si": 2, "O_O_bonds": 0}, "structure_from_the_learned_potentials": {"cell_angstrom": [10.5, 10.5, 30.0], "elements": "O O O Si O O Si Si O O O O O O Si O O Si Si O O O Si O O Si Si Si Si O O O Si Si O O O O O O O O O Si O Si O O O O O O Si Si Si O Si O Si O Si O O Si O Si Si O O O O O O O Hf O O O Hf O O O Hf O O O O Hf Hf Hf O Hf Hf Hf O Hf Hf O Hf O Hf Hf O O O Hf Hf O O O O O Hf O O O Hf O O O Hf Hf O Hf O Hf Hf O O O O O O O O O Hf O O O O O O O V O O O Mg V O O V V O O O Mg O O V O O O O O V O O", "tags": "0010101110110011100001100000111101010111100011001100110001111111000011002121222112111212221121211121112122122111121222122221211111122211222212121111111111111111111111111", "positions_angstrom": [[1.993, 1.491, 9.08], [4.124, 2.274, 7.683], [1.732, 9.377, 12.455], [9.264, 4.665, 6.159], [8.677, 8.92, 10.208], [5.684, 2.677, 5.652], [4.791, 10.023, 9.748], [3.86, 4.119, 11.306], [8.099, 0.937, 10.444], [8.797, 4.752, 7.714], [7.285, 8.475, 12.398], [1.004, 5.728, 9.88], [2.145, 7.383, 8.143], [10.11, 0.345, 8.836], [6.467, 5.401, 10.679], [9.864, 8.29, 12.786], [3.585, 3.58, 9.828], [0.971, 0.713, 8.073], [4.201, 2.12, 6.078], [4.209, 0.537, 5.715], [8.827, 8.846, 6.169], [4.499, 2.94, 12.201], [8.689, 10.34, 9.416], [0.707, 1.694, 6.79], [6.186, 9.282, 6.148], [2.077, 8.446, 6.911], [9.853, 7.606, 6.478], [4.667, 9.713, 6.536], [4.948, 1.418, 11.929], [3.962, 8.418, 13.376], [7.539, 4.782, 11.716], [6.561, 4.563, 9.288], [0.854, 7.152, 9.108], [8.887, 3.909, 11.491], [7.365, 2.613, 7.783], [4.945, 5.329, 11.236], [4.688, 10.034, 8.125], [3.654, 9.26, 10.671], [1.325, 6.752, 12.314], [0.722, 8.253, 10.31], [3.92, 0.428, 12.695], [10.065, 7.369, 8.105], [2.804, 2.816, 5.505], [7.881, 3.848, 8.7], [4.863, 1.048, 10.333], [8.012, 1.204, 12.049], [1.689, 9.894, 7.515], [1.978, 3.761, 7.781], [10.26, 4.635, 11.904], [6.937, 6.879, 10.303], [3.549, 8.567, 6.235], [7.71, 10.076, 8.172], [3.332, 9.483, 12.267], [1.119, 5.39, 11.483], [2.926, 2.761, 8.65], [8.186, 3.61, 5.486], [1.425, 3.113, 6.396], [6.132, 9.288, 10.174], [8.516, 9.055, 13.317], [8.793, 0.095, 12.87], [7.267, 8.36, 10.801], [8.749, 2.592, 12.392], [6.449, 1.257, 12.486], [0.721, 8.213, 11.948], [9.304, 6.249, 5.742], [7.235, 2.443, 6.16], [7.643, 9.903, 6.561], [7.726, 0.898, 5.87], [8.895, 3.502, 9.914], [2.422, 4.528, 11.887], [0.268, 4.088, 5.826], [0.856, 7.983, 5.927], [8.263, 4.87, 24.462], [10.385, 1.975, 16.674], [1.718, 3.118, 24.086], [8.838, 4.056, 18.208], [8.26, 1.371, 24.457], [0.247, 10.119, 22.7], [9.633, 8.368, 22.987], [6.902, 8.89, 20.511], [0.95, 6.795, 17.924], [0.245, 3.12, 22.698], [5.738, 6.053, 17.439], [9.922, 6.36, 15.687], [9.355, 4.902, 20.808], [2.97, 10.126, 22.502], [4.258, 8.358, 20.878], [1.719, 10.119, 24.088], [1.719, 6.617, 24.081], [6.97, 6.618, 24.089], [5.55, 4.134, 18.08], [8.588, 3.064, 20.22], [4.385, 8.37, 22.984], [5.291, 10.084, 20.205], [3.013, 8.371, 24.454], [8.44, 10.34, 20.094], [7.774, 7.04, 20.42], [9.146, 6.708, 18.982], [6.966, 3.118, 24.086], [3.432, 9.488, 15.953], [2.127, 3.368, 20.655], [0.574, 1.452, 18.618], [0.57, 1.37, 24.514], [6.387, 4.699, 15.787], [3.013, 4.868, 24.452], [9.633, 1.369, 22.986], [10.42, 8.33, 18.924], [5.822, 8.372, 24.514], [5.495, 3.118, 22.696], [9.451, 1.386, 21.017], [1.817, 1.433, 20.351], [7.498, 6.78, 16.699], [10.448, 5.158, 18.937], [2.972, 6.62, 22.498], [1.69, 8.157, 20.094], [5.498, 6.62, 22.7], [4.38, 1.368, 22.986], [0.572, 4.871, 24.512], [7.899, 6.048, 14.001], [8.221, 10.119, 22.503], [6.968, 10.119, 24.086], [9.631, 4.869, 22.987], [8.263, 8.369, 24.46], [5.565, 2.877, 16.444], [0.572, 8.366, 24.512], [5.2, 3.02, 19.825], [3.093, 6.745, 20.283], [1.553, 5.353, 20.249], [4.588, 9.781, 18.358], [4.413, 1.373, 20.88], [6.261, 6.605, 19.242], [8.22, 6.619, 22.504], [0.248, 6.618, 22.692], [5.821, 4.869, 24.511], [9.414, 8.424, 20.844], [0.211, 10.22, 19.469], [4.384, 4.868, 22.982], [5.819, 1.368, 24.512], [2.966, 3.114, 22.499], [3.012, 1.37, 24.462], [4.064, 4.636, 20.84], [8.217, 3.122, 22.502], [4.783, 7.203, 15.938], [5.499, 10.12, 22.693], [3.942, 0.494, 17.203], [4.967, 1.752, 18.089], [2.366, 0.906, 17.584], [7.401, 2.055, 16.443], [8.318, 8.613, 16.609], [7.994, 5.509, 15.462], [6.825, 3.856, 20.348], [3.126, 3.312, 18.895], [3.646, 8.102, 15.097], [2.944, 4.501, 17.613], [3.601, 6.061, 18.285], [0.332, 3.229, 19.586], [8.961, 3.966, 15.607], [1.647, 10.053, 20.922], [8.562, 9.234, 18.414], [4.514, 1.27, 15.753], [8.912, 2.773, 16.892], [1.295, 4.448, 17.375], [2.097, 7.234, 15.234], [6.789, 0.996, 20.048], [3.701, 4.043, 16.205], [8.956, 1.609, 18.661], [0.654, 7.263, 16.249], [10.5, 8.757, 16.736], [8.183, 8.975, 14.832]]}, "structure_after_r2SCAN": {"cell_angstrom": [10.5, 10.5, 30.0], "elements": "O O O Si O O Si Si O O O O O O Si O O Si Si O O O Si O O Si Si Si Si O O O Si Si O O O O O O O O O Si O Si O O O O O O Si Si Si O Si O Si O Si O O Si O Si Si O O O O O O O Hf O O O Hf O O O Hf O O O O Hf Hf Hf O Hf Hf Hf O Hf Hf O Hf O Hf Hf O O O Hf Hf O O O O O Hf O O O Hf O O O Hf Hf O Hf O Hf Hf O O O O O O O O O Hf O O O O O O O V O O O Mg V O O V V O O O Mg O O V O O O O O V O O", "tags": "0010101110110011100001100000111101010111100011001100110001111111000011002121222112111212221121211121112122122111121222122221211111122211222212121111111111111111111111111", "positions_angstrom": [[1.993, 1.491, 9.08], [4.124, 2.274, 7.683], [1.88, 9.276, 12.5], [9.264, 4.665, 6.159], [8.677, 8.887, 10.192], [5.684, 2.677, 5.652], [4.81, 10.033, 9.735], [3.817, 4.088, 11.316], [8.147, 0.918, 10.462], [8.797, 4.752, 7.714], [7.351, 8.445, 12.417], [0.983, 5.728, 9.876], [2.145, 7.383, 8.143], [10.11, 0.345, 8.836], [6.416, 5.406, 10.669], [9.943, 8.395, 12.753], [3.585, 3.585, 9.822], [0.971, 0.713, 8.073], [4.201, 2.12, 6.078], [4.209, 0.537, 5.715], [8.827, 8.846, 6.169], [4.393, 2.884, 12.219], [8.698, 10.32, 9.414], [0.707, 1.694, 6.79], [6.186, 9.282, 6.148], [2.077, 8.446, 6.911], [9.853, 7.606, 6.478], [4.667, 9.713, 6.536], [4.93, 1.401, 11.913], [4.216, 8.267, 13.22], [7.5, 4.803, 11.704], [6.561, 4.583, 9.277], [0.854, 7.152, 9.108], [8.851, 3.932, 11.493], [7.365, 2.613, 7.783], [4.913, 5.288, 11.264], [4.688, 10.034, 8.125], [3.698, 9.206, 10.626], [1.314, 6.728, 12.32], [0.766, 8.263, 10.308], [4.025, 0.32, 12.703], [10.065, 7.369, 8.105], [2.804, 2.816, 5.505], [7.881, 3.848, 8.7], [4.812, 1.059, 10.318], [8.014, 1.224, 12.049], [1.689, 9.894, 7.515], [1.978, 3.761, 7.781], [10.219, 4.662, 11.892], [6.819, 6.915, 10.324], [3.549, 8.567, 6.235], [7.71, 10.076, 8.172], [3.466, 9.378, 12.238], [1.091, 5.38, 11.473], [2.926, 2.761, 8.65], [8.186, 3.61, 5.486], [1.425, 3.113, 6.396], [6.174, 9.384, 10.242], [8.573, 9.066, 13.32], [8.74, 0.136, 12.941], [7.264, 8.368, 10.817], [8.734, 2.619, 12.402], [6.446, 1.329, 12.434], [0.795, 8.212, 11.94], [9.304, 6.249, 5.742], [7.235, 2.443, 6.16], [7.643, 9.903, 6.561], [7.726, 0.898, 5.87], [8.871, 3.499, 9.925], [2.372, 4.494, 11.877], [0.268, 4.088, 5.826], [0.856, 7.983, 5.927], [8.751, 4.632, 24.324], [10.926, 1.721, 16.548], [2.206, 2.879, 23.948], [9.354, 3.823, 18.043], [8.748, 1.133, 24.32], [0.735, 9.88, 22.563], [10.121, 8.129, 22.85], [7.411, 8.611, 20.404], [1.493, 6.582, 17.777], [0.733, 2.881, 22.561], [6.245, 5.806, 17.248], [10.451, 6.026, 15.594], [9.818, 4.691, 20.653], [3.458, 9.887, 22.365], [4.754, 8.111, 20.741], [2.207, 9.88, 23.951], [2.207, 6.379, 23.944], [7.458, 6.38, 23.952], [5.959, 3.905, 17.935], [9.093, 2.826, 20.071], [4.873, 8.132, 22.847], [5.818, 9.817, 20.079], [3.501, 8.132, 24.317], [8.946, 10.076, 19.99], [8.303, 6.762, 20.262], [9.687, 6.478, 18.826], [7.454, 2.879, 23.949], [3.946, 9.216, 15.857], [2.604, 3.15, 20.532], [1.099, 1.224, 18.491], [1.058, 1.131, 24.377], [6.922, 4.432, 15.68], [3.501, 4.629, 24.315], [10.121, 1.13, 22.849], [10.936, 8.101, 18.777], [6.31, 8.134, 24.377], [5.983, 2.879, 22.559], [9.951, 1.15, 20.88], [2.301, 1.212, 20.248], [8.033, 6.518, 16.558], [10.962, 4.921, 18.764], [3.46, 6.382, 22.361], [2.199, 7.93, 19.952], [5.986, 6.382, 22.562], [4.868, 1.129, 22.849], [1.06, 4.633, 24.374], [8.454, 5.805, 13.889], [8.709, 9.88, 22.366], [7.456, 9.88, 23.949], [10.119, 4.63, 22.85], [8.751, 8.13, 24.322], [6.072, 2.615, 16.32], [1.06, 8.127, 24.375], [5.674, 2.767, 19.682], [3.589, 6.508, 20.13], [2.038, 5.134, 20.113], [5.145, 9.504, 18.223], [4.919, 1.115, 20.744], [6.813, 6.344, 19.054], [8.708, 6.38, 22.366], [0.736, 6.38, 22.555], [6.309, 4.63, 24.374], [9.93, 8.171, 20.708], [0.719, 9.99, 19.324], [4.872, 4.63, 22.845], [6.307, 1.13, 24.375], [3.454, 2.876, 22.362], [3.5, 1.132, 24.325], [4.549, 4.393, 20.702], [8.705, 2.884, 22.365], [5.292, 6.922, 15.707], [5.987, 9.881, 22.556], [4.473, 0.217, 17.09], [5.487, 1.493, 17.972], [2.897, 0.604, 17.504], [7.91, 1.797, 16.344], [8.766, 8.391, 16.519], [8.538, 5.245, 15.346], [7.319, 3.59, 20.155], [3.594, 3.04, 18.766], [4.117, 7.863, 14.947], [3.483, 4.248, 17.481], [4.112, 5.827, 18.136], [0.824, 3.008, 19.454], [9.469, 3.685, 15.465], [2.15, 9.827, 20.783], [9.06, 8.99, 18.315], [5.035, 1.0, 15.644], [9.436, 2.499, 16.759], [1.829, 4.228, 17.24], [2.591, 6.977, 15.118], [7.304, 0.72, 19.908], [4.204, 3.773, 16.059], [9.485, 1.39, 18.518], [1.141, 7.008, 16.114], [10.918, 8.483, 16.566], [8.302, 8.898, 14.842]]}, "run_times": ["melt and quench of 2 cells with the learned potential PET-MAD, 64 runs (169 atoms): 4,422 to 5,879 s each on 4 vCPUs (AMD EPYC).", "r²SCAN relaxation, 128 runs (169 atoms): 109 to 1,428 s each on 16 vCPUs (AMD EPYC, Intel Xeon).", "HSE06 single point, 4 runs (169 atoms): 686 to 1,022 s each on 16 vCPUs (AMD EPYC)."]}